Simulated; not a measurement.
{"series": "Loss of hfac from M(allyl)(hfac) as a radical, in the gas", "what_changes": "the central atom, M", "about": "These values are gathered from the members' own records, and the series may have further members that aren't given here. A pair of members is compared in the methods that have both. The methods disagree on it if two put it in opposite orders, each by more than any stated margin, and it's otherwise too close to tell if one is within that margin. Signs are counted likewise. A percentage is null where the mean size is within the margin. Agreement between methods doesn't show that they're right.", "quantities": [{"quantity": "the reaction's enthalpy at 298 K, in kJ/mol", "methods_and_checks": ["Single points, in Gaussian bases, on PBE0-D3(BJ) structures, with shared vibrational and spin–orbit terms. CCSD(T) is in a triple-zeta basis, with MP2's correction to quadruple zeta. A member may never have been made. The check that follows covers only the members that are marked as within it. On 30 measured transition metals' bond enthalpies (nearly all to F, Cl or methyl, and none of them to Zr or Hf), ωB97M-V is off by a mean of 18 kJ/mol (4.8%), and passes the marks that were set beforehand."], "members": [{"member": "Ni(allyl)(hfac)", "note": "ωB97M-V's reaction energy is 54 kJ/mol below CCSD(T)'s 540 (both electronic), so the main value is unsure. The DFT code warned of Ni(allyl)(hfac) in CCSD(T) (large singles), so that method's value is less sure. CCSD(T) is unsure for Ni(allyl), whose T1 diagnostic is 0.048.", "ωB97M-V": 469.8, "PBE0-D3(BJ)": 469.4, "r²SCAN-D4": 514.7, "ωB97M(2)": 535.7, "CCSD(T)": 523.9}, {"member": "Pd(allyl)(hfac)", "note": "ωB97M-V's reaction energy is 36 kJ/mol below CCSD(T)'s 456 (both electronic), so the main value is unsure.", "ωB97M-V": 405.2, "PBE0-D3(BJ)": 411.0, "r²SCAN-D4": 435.3, "ωB97M(2)": 438.6, "CCSD(T)": 440.9}], "agreement": {"margin": 4.0, "all methods": {"on_each_member's_sign": {"agree": 2, "disagree": 0}, "on_each_pair's_order": {"agree": 1, "disagree": 0}}, "PBE0-D3(BJ) against ωB97M-V": {"on_each_member's_sign": {"agree": 2, "disagree": 0}, "on_each_pair's_order": {"agree": 1, "disagree": 0}, "mean_difference": 2.7, "mean_absolute_difference_as_percent_of_the_mean_size": 0.7, "mean_absolute_difference_in_changes_between_members_as_percent_of_their_mean_size": 9.6}, "r²SCAN-D4 against ωB97M-V": {"on_each_member's_sign": {"agree": 2, "disagree": 0}, "on_each_pair's_order": {"agree": 1, "disagree": 0}, "mean_difference": 37.5, "mean_absolute_difference_as_percent_of_the_mean_size": 8.6, "mean_absolute_difference_in_changes_between_members_as_percent_of_their_mean_size": 22.9}, "ωB97M(2) against ωB97M-V": {"on_each_member's_sign": {"agree": 2, "disagree": 0}, "on_each_pair's_order": {"agree": 1, "disagree": 0}, "mean_difference": 49.7, "mean_absolute_difference_as_percent_of_the_mean_size": 11.3, "mean_absolute_difference_in_changes_between_members_as_percent_of_their_mean_size": 50.3}, "CCSD(T) against ωB97M-V": {"on_each_member's_sign": {"agree": 2, "disagree": 0}, "on_each_pair's_order": {"agree": 1, "disagree": 0}, "mean_difference": 44.9, "mean_absolute_difference_as_percent_of_the_mean_size": 10.3, "mean_absolute_difference_in_changes_between_members_as_percent_of_their_mean_size": 28.5}}}]}